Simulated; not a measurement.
{"formula": "RbBiBe2Cl8", "space_group": "R-3", "property": "electric field gradients and quadrupole couplings", "method": {"name": "r²SCAN+rVV10", "program": "dft", "known_error": "In our tests on 74 crystals, 83 quadrupole couplings of various elements lay typically 10% from the measured ones, and within 25% four times in five, though small ones can be far off."}, "notes": ["The gradients are for atoms at rest. Vzz is the tensor's principal value of largest size. A coupling is the size of eQVzz/h, for the isotope's tabulated quadrupole moment Q (Stone, IAEA, INDC(NDS)-0833, 2021, and for Bi arXiv:2503.19488). A site's number counts its element's sites in the structure's order. The gradients are calculated with harder PAW data than usual, which can change the gradients at elements other than Bi by about a tenth.", "Spin–orbit coupling is left out, which can move the gradients at and beside Bi. In our tests it moved some heavy elements' by next to nothing, and Bi's in Bi₂Se₃ by over half.", "The remaining notes are on the crystal's structure and ground state.", "Without spin–orbit coupling, the gap in r²SCAN+rVV10 of a compound of Pb, Bi or Po can be far wider than the real one, as it is in PbTe and Bi₂Te₃.", "With spin–orbit coupling a gap in r²SCAN+rVV10 is usually too narrow, so it needn't be nearer the real one than the gap without."], "values": {"sites": {"Rb": {"Vzz_1e21_V_per_m2": 1.96, "asymmetry": 0.0, "isotope": "87Rb", "quadrupole_coupling_size_MHz": 6.31, "highest_NQR_line_MHz": 3.16}, "Bi": {"Vzz_1e21_V_per_m2": -1.03, "asymmetry": 0.0, "Vzz_axis": "along c", "isotope": "209Bi", "quadrupole_coupling_size_MHz": 10.5, "highest_NQR_line_MHz": 1.76}, "Be": {"Vzz_1e21_V_per_m2": -0.4, "asymmetry": 0.0, "isotope": "9Be", "quadrupole_coupling_size_MHz": 0.514, "highest_NQR_line_MHz": 0.257}, "Cl1": {"Vzz_1e21_V_per_m2": 9.55, "asymmetry": 0.0, "isotope": "35Cl", "quadrupole_coupling_size_MHz": 18.9, "highest_NQR_line_MHz": 9.43}, "Cl2": {"Vzz_1e21_V_per_m2": 11.8, "asymmetry": 0.7, "isotope": "35Cl", "quadrupole_coupling_size_MHz": 23.3, "highest_NQR_line_MHz": 12.6}}}, "structure": {"cell": {"a": 6.155, "c": 26.958}, "sites": [["Rb", "3a", 0, 0, 0], ["Bi", "3b", 0, 0, 0.5], ["Be", "6c", 0, 0, 0.2532], ["Cl", "6c", 0, 0, 0.3248], ["Cl", "18f", 0.0209, 0.3238, 0.774]], "relaxed_in": "r²SCAN+rVV10", "starting_structure": "a calculated one from the Alexandria database"}, "ground_state": {"method": "r²SCAN+rVV10", "program": "dft", "energy_above_hull_meV_per_atom": 25, "magnetic_order": "none"}, "notes_on_the_results": {"notes": ["By Löwdin's projections, Bi's p orbital along the axis of Vzz holds 0.59 electrons, and the two across it 0.59 each on average. These counts move charge from anions to cations, so they compare only between sites with like neighbours, and to about 0.03 electron. In our tests an imbalance of under 0.2 electron followed the gradient poorly."]}, "run_times": {"this_property": ["r²SCAN+rVV10 single point with electric field gradients (12 atoms, 196 k-points, 800 eV cutoff): 39 s on 16 vCPUs (Intel Xeon).", "r²SCAN+rVV10 single point (12 atoms, 196 k-points): 16 s on 16 vCPUs (Intel Xeon).", "Together these used 15 vCPU-minutes."]}}